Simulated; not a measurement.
{"formula": "IrPtZn5", "space_group": "P4/mmm", "property": "orbital make-up of the electronic states", "method": {"name": "r²SCAN, with Löwdin's projections of the states", "program": "our DFT code", "known_error": "In our tests on 61 crystals, our DFT code and VASP agreed within 0.05 eV on a centre and 1 point on a share nine times in ten, but another choice of orbitals often changes a share by 10 to 60% of itself, and typically moves a centre by 0.1 eV, or by 0.3 for an early metal's d and 0.7 for a metal's p."}, "notes": ["Our DFT code projects the states on free atoms' orbitals, made orthogonal by Löwdin's method, and our own script averages over energy, so counts and shares are approximate.", "A shell's centre is the mean energy of the middle 80% of its filled states, over all its element's atoms, and its marks are the means around their 10% and 90% points. Its count includes its share of the bonds, so a formally empty shell has one too.", "In our tests against measurement (in arXiv:1505.05245 and arXiv:2007.11150), r²SCAN put the d states of Zn and Cd 1.6 to 3.2 eV too high.", "Energies are from the Fermi level, and states are counted down to −12 eV, or −17 for Zn 3d. A shell may have gaps between its marks, so its centre is a mean and needn't be a level. Weight in a distant band can pull a mark far out, and the centre too.", "Densities of states are of both spins, and are converged to about 5%, except beside narrow peaks and in dips. Those at the Fermi level are averaged over about 0.1 eV, so beside a steep edge they take in its tail.", "These states are calculated without spin–orbit coupling, which would split Ir 5d and Pt 5d."], "caution": "Some of these results are doubtful; see the notes after them.", "structure": {"cell": {"a": 4.349, "c": 5.614}, "sites": [["Ir", "1a", 0, 0, 0], ["Pt", "1d", 0.5, 0.5, 0.5], ["Zn", "1b", 0, 0, 0.5], ["Zn", "4i", 0, 0.5, 0.2327]], "relaxed_in": "r²SCAN", "starting_structure": "a calculated one from the Alexandria database"}, "values": {"filled_shells": {"Ir 5d": {"electrons_per_atom": 8.7, "centre_eV": -2.64, "lower_mark_eV": -5.5, "upper_mark_eV": -1.3}, "Pt 5d": {"electrons_per_atom": 9.5, "centre_eV": -3.23, "lower_mark_eV": -5.7, "upper_mark_eV": -1.9}, "Zn 3d": {"electrons_per_atom": 10.0, "centre_eV": -7.45, "lower_mark_eV": -8.2, "upper_mark_eV": -6.8}}, "states_at_the_fermi_level_per_eV_per_atom": 0.28, "mean_states_per_eV_per_atom_in_ranges_from_the_fermi_level": {"−1.5 to 0 eV": 0.33, "−0.3 to 0 eV": 0.27, "0 to 0.3 eV": 0.3, "0 to 1.5 eV": 0.29}, "shares_at_the_fermi_level_percent": {"Ir 5d": 21, "Pt 5d": 9, "Zn 3d": 2, "the rest": 68}, "states_at_the_fermi_level_per_eV_per_atom_of_its_element": {"Ir 5d": 0.4, "Pt 5d": 0.16, "Zn 3d": 0.01}}, "ground_state": {"method": "r²SCAN", "program": "our DFT code", "energy_above_hull_meV_per_atom": 100, "magnetic_order": "none"}, "notes_on_the_results": {"notes": ["Within 1.5 eV of the Fermi level the density of states, per eV and atom and averaged over about 0.1 eV, is highest (0.51) at the lower end of that range. Within 1.5 eV of the Fermi level it is lowest (0.26) at +0.70 eV.", "The rest of the states lies in shells that aren't named, such as most elements' outer s, or in no orbital, as between the atoms. At the Fermi level it is so large that the named shells are a poor description. Most metals' empty p shells aren't projected on, so their neighbours' counts and shares take in part of that weight."]}, "run_times": {"this_property": ["Our DFT code, r²SCAN single point with density of states (7 atoms, 448 k-points, 2,700-point k-mesh for the density of states): 28 s on 4 vCPUs (AMD EPYC)."]}}